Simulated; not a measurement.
{"formula": "Ag3PO4", "space_group": "P-43n", "property": "the band gap in LAK, TASK, mTASK or HLE17, semilocal stand-ins for a hybrid", "method": {"name": "a meta-GGA made for gaps, starting from the crystal as relaxed in r²SCAN", "program": "VASP 6.6.1", "settings": {"functional": "HLE17"}, "run_in": "HLE17", "in_general": "Each meta-GGA is self-consistent on the ground state's structure and magnetic order, without spin–orbit coupling. Against measured gaps, our mean signed errors for s–p semiconductors and for insulators over 4.5 eV were: TASK +0.1 and −0.5 eV, mTASK +0.4 and +0.5, LAK −0.2 and −2.4, HLE17 −0.3 and −1.7, and r²SCAN −0.6 and −2.5. All were low for oxides with empty d shells, and TASK averaged −0.7 in oxides and fluorides. VASP gives the levels, and our own scripts find the band edges. Any check in GPAW calls Libxc through a wrapper of our own for LAK and HLE17, and makes some of its PAW files afresh.", "caveats": ["HLE17's authors scaled its exchange and correlation empirically, partly to match semiconductors' measured band gaps, and this crystal may have been among those used."]}, "structure": {"cell": {"a": 6.019}, "sites": [["Ag", "6c", 0.25, 0.5, 0], ["P", "2a", 0, 0, 0], ["O", "8e", 0.1488, 0.1488, 0.1488]], "relaxed_in": "r²SCAN", "starting_structure": "a measured one from the Crystallography Open Database"}, "values": {"band_gap_in_HLE17_in_eV": 1.47, "excess_of_the_least_direct_gap_over_the_band_gap_in_HLE17_in_eV": 0.13}, "notes_on_the_results": {"notes": ["Band gap in HLE17, by VASP, on the structure that r²SCAN gave: 1.47 eV, indirect, from M to Γ. The least direct gap is 1.60 eV, at Γ.", "Band gap in r²SCAN itself, by our DFT code in the ground state: 0.59 eV, indirect, from M to Γ."]}, "run_times": {"this_calculation": ["VASP, HLE17 ground state and band-edge search (16 atoms, 5×5×5 k-mesh): 3.5 min on 16 vCPUs (AMD EPYC)."]}}